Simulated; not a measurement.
{"material": "amorphous SiO₂/largely crystalline HfO₂ with an oxide layer of 75% Ca and 25% Na", "family": "dipole layers between amorphous silica and largely crystalline hafnia", "design": {"dopant": "Ca", "codopant": "Na", "share": 25}, "added_cations_1e14_per_cm2": {"Ca": 5.44, "Na": 1.81}, "method": "Learned potentials made this structure. NEP89 quenched the two films, and PET-MAD relaxed them, and then, with every mass set to 25 u, melted the middle of the stack at 5000 K, held it at 3200 K for 4.5 ps, cooled it to 1400 K in 9 ps and then to 100 K, and relaxed it. r²SCAN at 500 eV (PAW, Γ point, dipole correction) then relaxed it for up to 12 steps, towards 0.12 eV/Å. Atoms tagged 0 stayed where the potentials put them, and those tagged 2 moved as one body. The undoped stacks' and crystalline oxides' values were calculated beforehand in the DFT code, with the same PAW files. A threshold shift is the vacuum step of a blank, which is the same stack with a layer of HfO₂, less this stack's.", "check_against_measurements": "This method missed its check: for six elements, differences between mean shifts were 0.32 V off, where 0.25 was allowed and predicting no change gives 0.44. That supports a large change's direction, and not its size. The other quantities are unchecked. No measured shift was compared for Ca. No measured shift was compared for Na.", "limits": "There is no silicon channel, gate metal or fixed charge, and the layer was put at the interface by hand. The potentials have no explicit long-range electrostatics. PET-MAD's energies favour large dipoles more than r²SCAN's do, so it probably exaggerates differences between layers. The slab's free faces can set its gap. The melt's height is fixed by an assumed volume for each oxide, which the added thickness mostly repeats.", "note": "This is one small glass. Its step scatters from glass to glass by 0.6 to 1.2 V, depending on the layer, so only the mean of many is a prediction. A state's shares are as the DFT code divides it among the atoms, and another division would give other shares.", "zero_of_the_shifts": "The blank only adds HfO₂ to HfO₂, which should shift nothing, yet its vacuum step lies 0.26 ± 0.05 V from that of the stack with no layer, for an unknown cause. So the zero of these shifts is unsure by about that much, and those from the blank were mostly more negative than the measured ones.", "threshold_shift_of_all_cells_V": {"mean": -1.138, "standard_error": 0.086, "cells": 128, "mean_from_the_stack_with_no_layer": -0.874}, "r2SCAN": {"vacuum_step_hafnia_less_silica_eV": 0.49, "slab_gap_eV": 3.823, "highest_filled_state_shares": {"O": 0.95, "Si": 0.0, "Hf": 0.04, "Ca": 0.0, "Na": 0.0}, "lowest_empty_state_shares": {"O": 0.7, "Si": 0.24, "Hf": 0.02, "Ca": 0.03, "Na": 0.02}, "threshold_shift_V": -2.079, "largest_force_left_eV_per_angstrom": 0.052, "dopants": {"Ca": {"effective_coordination_number": 4.64, "oxygen_bond_angstrom": 2.312, "share_of_its_oxygens_on_Si": 0.67, "share_of_its_oxygens_on_Hf": 0.57}, "Na": {"effective_coordination_number": 4.93, "oxygen_bond_angstrom": 2.378, "share_of_its_oxygens_on_Si": 0.64, "share_of_its_oxygens_on_Hf": 0.45}}, "Si_O_Si_bridges": 41, "oxygens_on_one_Si": 14, "O_O_bonds": 0}, "structure_from_the_learned_potentials": {"cell_angstrom": [10.5, 10.5, 28.0], "elements": "O Si O O Si O O O O O O O Si Si O O Si Si O O Si O O O O O O Si Si O Si Si O Si Si Si O Si O O O Si Si O O O O O Si Si O O Si Si O O O O O O Si O O O O Si O O O O Si O O O O Hf O O Hf O O O O O O O Hf O O O O O O Hf O O O O Hf O O O Hf Hf O O Hf Hf O O O O O O O O Hf O Hf O Hf Hf O Hf O Hf O Hf O Hf Hf O Hf O O Hf O Hf Hf O O Hf O Hf Ca Na O Ca O O Ca O O O Ca Ca O Na Ca", "tags": "111010100010011100000100100111111011000101011111000100100001010010110010122222112211112221212122112212111122211111121222122221212111212122211211111111111111111", "positions_angstrom": [[1.316, 6.675, 12.243], [1.338, 8.129, 13.052], [8.619, 2.91, 11.326], [10.174, 3.996, 5.003], [4.251, 1.984, 10.836], [6.128, 1.006, 5.48], [5.466, 1.438, 9.87], [4.032, 7.667, 8.104], [0.287, 7.834, 7.318], [8.171, 8.088, 7.668], [3.225, 0.775, 11.339], [9.475, 1.37, 5.394], [5.433, 10.312, 6.375], [3.472, 4.376, 9.315], [9.9, 8.704, 9.661], [9.731, 0.453, 11.054], [9.619, 8.668, 8.068], [2.504, 10.096, 6.636], [2.319, 4.42, 5.381], [2.261, 8.677, 5.834], [0.765, 8.012, 5.774], [7.19, 7.07, 9.767], [1.303, 0.606, 6.263], [10.314, 9.224, 5.163], [8.248, 8.716, 11.704], [5.412, 8.695, 6.057], [7.575, 3.194, 5.304], [3.737, 2.58, 15.513], [3.807, 9.806, 11.83], [2.186, 5.172, 9.955], [5.164, 5.79, 11.376], [8.352, 1.359, 11.003], [10.236, 3.944, 9.526], [4.936, 7.294, 6.8], [2.309, 6.406, 11.0], [9.852, 4.004, 11.131], [6.409, 2.52, 7.607], [6.594, 1.3, 8.668], [6.242, 6.45, 7.247], [3.263, 2.843, 9.831], [8.523, 5.543, 8.226], [9.648, 9.311, 11.155], [10.264, 0.127, 6.047], [7.991, 1.123, 9.39], [9.26, 5.458, 11.441], [2.725, 8.972, 12.69], [3.602, 5.917, 11.926], [5.197, 9.834, 12.539], [9.132, 2.937, 5.711], [0.816, 5.0, 5.635], [6.099, 10.469, 7.858], [2.199, 7.693, 10.008], [6.217, 2.586, 5.982], [9.75, 4.507, 8.1], [5.13, 3.526, 15.484], [9.269, 3.171, 7.315], [0.504, 5.069, 7.233], [4.152, 6.164, 5.923], [0.719, 6.55, 5.07], [4.115, 9.216, 10.273], [3.755, 4.588, 6.154], [0.599, 3.447, 11.938], [2.544, 9.824, 8.228], [3.454, 4.271, 7.718], [0.236, 8.988, 12.259], [7.463, 6.754, 8.24], [4.546, 2.882, 12.102], [7.229, 0.772, 11.92], [3.888, 0.28, 6.234], [4.923, 3.544, 5.655], [3.181, 8.601, 9.107], [9.679, 10.195, 7.51], [6.399, 9.537, 17.809], [2.77, 2.377, 20.977], [0.044, 2.369, 21.172], [4.174, 7.618, 21.468], [2.802, 0.62, 22.928], [8.054, 0.62, 22.929], [7.738, 6.602, 11.93], [1.225, 8.101, 14.62], [0.038, 5.865, 21.176], [8.048, 4.119, 22.943], [1.66, 7.447, 18.48], [1.618, 4.326, 18.645], [1.423, 9.811, 17.269], [9.358, 7.602, 19.344], [9.421, 4.116, 21.468], [2.798, 4.117, 22.938], [0.364, 0.614, 22.987], [4.085, 7.707, 19.354], [2.762, 5.863, 20.98], [4.822, 5.108, 9.883], [8.012, 5.863, 20.982], [5.219, 4.052, 17.514], [8.021, 2.379, 20.982], [0.045, 9.363, 21.169], [3.599, 0.598, 19.275], [4.139, 4.095, 19.354], [1.512, 2.368, 22.56], [8.051, 7.616, 22.933], [9.132, 6.302, 16.827], [5.61, 7.623, 22.997], [2.763, 9.253, 18.732], [10.342, 0.55, 17.311], [3.589, 2.617, 17.185], [6.885, 7.293, 18.819], [4.174, 4.12, 21.467], [6.763, 2.371, 22.564], [5.291, 9.368, 21.176], [6.234, 2.462, 18.316], [9.032, 4.12, 19.344], [8.067, 6.961, 13.821], [9.196, 9.393, 17.197], [6.219, 7.158, 15.837], [8.166, 4.1, 14.639], [0.36, 7.617, 22.992], [7.726, 5.902, 15.508], [5.614, 0.62, 22.99], [9.426, 7.614, 21.465], [5.607, 4.119, 22.996], [5.367, 7.761, 17.512], [4.18, 0.621, 21.464], [2.799, 7.616, 22.935], [6.758, 5.868, 22.568], [5.295, 2.372, 21.175], [8.068, 2.43, 18.855], [5.288, 5.871, 21.181], [8.021, 9.154, 18.799], [2.769, 9.367, 20.979], [2.784, 5.874, 18.874], [8.354, 5.943, 18.714], [7.033, 4.926, 17.397], [1.511, 9.364, 22.56], [0.881, 1.555, 18.634], [8.021, 9.367, 20.98], [2.507, 2.538, 18.908], [0.357, 4.115, 22.994], [9.431, 0.616, 21.462], [6.761, 9.368, 22.562], [8.887, 0.586, 19.239], [3.87, 9.046, 17.055], [1.507, 5.863, 22.564], [4.229, 5.877, 17.427], [9.092, 2.358, 15.121], [2.524, 3.914, 12.864], [1.16, 1.732, 10.396], [7.668, 1.268, 14.566], [6.369, 9.193, 10.528], [6.358, 4.983, 12.117], [2.491, 3.274, 14.833], [2.623, 9.928, 15.323], [0.141, 1.098, 15.398], [4.078, 1.071, 15.104], [8.947, 2.228, 17.062], [7.075, 9.793, 13.718], [0.29, 7.803, 16.759], [5.713, 7.284, 11.643], [5.071, 0.693, 17.355], [6.372, 2.922, 13.451]]}, "structure_after_r2SCAN": {"cell_angstrom": [10.5, 10.5, 28.0], "elements": "O Si O O Si O O O O O O O Si Si O O Si Si O O Si O O O O O O Si Si O Si Si O Si Si Si O Si O O O Si Si O O O O O Si Si O O Si Si O O O O O O Si O O O O Si O O O O Si O O O O Hf O O Hf O O O O O O O Hf O O O O O O Hf O O O O Hf O O O Hf Hf O O Hf Hf O O O O O O O O Hf O Hf O Hf Hf O Hf O Hf O Hf O Hf Hf O Hf O O Hf O Hf Hf O O Hf O Hf Ca Na O Ca O O Ca O O O Ca Ca O Na Ca", "tags": "111010100010011100000100100111111011000101011111000100100001010010110010122222112211112221212122112212111122211111121222122221212111212122211211111111111111111", "positions_angstrom": [[1.319, 6.659, 12.216], [1.362, 8.113, 13.022], [8.624, 2.873, 11.31], [10.174, 3.996, 5.003], [4.273, 1.992, 10.836], [6.128, 1.006, 5.48], [5.469, 1.435, 9.856], [4.032, 7.667, 8.104], [0.287, 7.834, 7.318], [8.171, 8.088, 7.668], [3.259, 0.779, 11.345], [9.475, 1.37, 5.394], [5.433, 10.312, 6.375], [3.481, 4.375, 9.317], [9.932, 8.684, 9.651], [9.751, 0.432, 11.014], [9.619, 8.668, 8.068], [2.504, 10.096, 6.636], [2.319, 4.42, 5.381], [2.261, 8.677, 5.834], [0.765, 8.012, 5.774], [7.175, 7.074, 9.756], [1.303, 0.606, 6.263], [10.314, 9.224, 5.163], [8.275, 8.694, 11.672], [5.412, 8.695, 6.057], [7.575, 3.194, 5.304], [3.907, 2.53, 15.359], [3.836, 9.806, 11.821], [2.19, 5.165, 9.948], [5.189, 5.802, 11.361], [8.368, 1.323, 10.961], [10.246, 3.918, 9.51], [4.936, 7.294, 6.8], [2.321, 6.41, 10.977], [9.86, 3.967, 11.116], [6.409, 2.52, 7.607], [6.594, 1.3, 8.668], [6.242, 6.45, 7.247], [3.275, 2.84, 9.827], [8.523, 5.543, 8.226], [9.669, 9.293, 11.143], [10.264, 0.127, 6.047], [8.013, 1.142, 9.342], [9.279, 5.427, 11.388], [2.742, 8.947, 12.627], [3.622, 5.941, 11.894], [5.22, 9.809, 12.532], [9.132, 2.937, 5.711], [0.816, 5.0, 5.635], [6.099, 10.469, 7.858], [2.2, 7.693, 9.985], [6.217, 2.586, 5.982], [9.75, 4.507, 8.1], [5.276, 3.502, 15.303], [9.269, 3.171, 7.315], [0.504, 5.069, 7.233], [4.152, 6.164, 5.923], [0.719, 6.55, 5.07], [4.132, 9.226, 10.257], [3.755, 4.588, 6.154], [0.597, 3.408, 11.94], [2.544, 9.824, 8.228], [3.454, 4.271, 7.718], [0.269, 8.988, 12.237], [7.463, 6.754, 8.24], [4.59, 2.913, 12.072], [7.225, 0.698, 11.822], [3.888, 0.28, 6.234], [4.923, 3.544, 5.655], [3.192, 8.607, 9.107], [9.679, 10.195, 7.51], [6.572, 9.532, 17.582], [2.945, 2.369, 20.793], [0.219, 2.361, 20.988], [4.349, 7.611, 21.283], [2.977, 0.612, 22.744], [8.229, 0.613, 22.745], [7.777, 6.587, 11.894], [1.297, 8.086, 14.585], [0.213, 5.858, 20.992], [8.223, 4.112, 22.759], [1.848, 7.435, 18.368], [1.816, 4.314, 18.429], [1.554, 9.786, 17.171], [9.525, 7.595, 19.136], [9.596, 4.108, 21.284], [2.973, 4.11, 22.754], [0.538, 0.606, 22.803], [4.281, 7.701, 19.166], [2.937, 5.855, 20.796], [4.83, 5.114, 9.868], [8.187, 5.855, 20.798], [5.372, 4.031, 17.349], [8.196, 2.371, 20.798], [0.22, 9.356, 20.984], [3.775, 0.591, 19.097], [4.326, 4.091, 19.17], [1.687, 2.36, 22.376], [8.226, 7.609, 22.749], [9.296, 6.256, 16.676], [5.785, 7.615, 22.813], [2.943, 9.238, 18.574], [10.482, 0.535, 17.153], [3.778, 2.567, 17.023], [7.036, 7.304, 18.645], [4.349, 4.112, 21.283], [6.938, 2.364, 22.38], [5.466, 9.36, 20.992], [6.424, 2.466, 18.147], [9.201, 4.118, 19.154], [8.242, 6.95, 13.725], [9.329, 9.382, 17.009], [6.401, 7.182, 15.65], [8.339, 4.073, 14.486], [0.535, 7.609, 22.808], [7.881, 5.859, 15.392], [5.789, 0.612, 22.806], [9.601, 7.607, 21.28], [5.782, 4.112, 22.812], [5.523, 7.758, 17.328], [4.355, 0.614, 21.28], [2.974, 7.608, 22.751], [6.933, 5.861, 22.384], [5.47, 2.364, 20.99], [8.256, 2.427, 18.667], [5.462, 5.863, 20.997], [8.166, 9.148, 18.617], [2.944, 9.359, 20.795], [2.968, 5.855, 18.694], [8.496, 5.94, 18.565], [7.167, 4.939, 17.235], [1.686, 9.356, 22.376], [1.037, 1.577, 18.438], [8.196, 9.359, 20.796], [2.67, 2.52, 18.737], [0.532, 4.107, 22.81], [9.606, 0.608, 21.278], [6.936, 9.36, 22.378], [9.063, 0.575, 19.036], [4.019, 9.044, 16.872], [1.682, 5.856, 22.38], [4.4, 5.863, 17.228], [9.318, 2.336, 14.918], [2.548, 3.957, 12.828], [1.198, 1.687, 10.45], [7.896, 1.253, 14.359], [6.387, 9.208, 10.561], [6.391, 4.982, 12.076], [2.618, 3.194, 14.727], [2.687, 9.963, 15.224], [0.348, 1.049, 15.238], [4.259, 1.026, 14.938], [9.098, 2.205, 16.847], [7.08, 9.763, 13.789], [0.413, 7.777, 16.723], [5.737, 7.289, 11.652], [5.233, 0.684, 17.246], [6.512, 2.912, 13.353]]}, "run_times": ["melt and quench of 2 cells with the learned potential PET-MAD, 64 runs (159 atoms): 2,047 to 5,089 s each on 4 vCPUs (AMD EPYC, Intel Xeon).", "r²SCAN relaxation, 128 runs (159 atoms): 94 to 1,174 s each on 16 vCPUs (AMD EPYC, Intel Xeon).", "HSE06 single point, 4 runs (159 atoms): 416 to 817 s each on 16 vCPUs (AMD EPYC, Intel Xeon)."]}